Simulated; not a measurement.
{"formula": "Fe13Ni3", "space_group": "Amm2", "property": "magnetocrystalline anisotropy and orbital moments", "method": {"name": "r²SCAN with spin–orbit coupling, in the projected form, by second variation, summed by tetrahedra, without the spins' canting", "program": "dft", "known_error": "On 20 ferromagnetic metals in our tests, given their measured structures and orders, it had the measured easy direction for 16 and the anisotropy constant within a factor of two for 10, but another order can reverse its sign. r²SCAN has no unique form for spins that can tilt. On 60 random magnets with small cells, in the DFT code but with smearing, older PAW data and coarser k-meshes, the spin–orbit part in its multicollinear form, which we trust less, differed from the projected form's by a median of 21%, and had the other sign for 6."}, "notes": ["These values belong to the calculated collinear order, which may well not be the real one, and another order would have others.", "The anisotropy field is 2K/M, the magnetic hardness is √(K/μ₀M²), and the bound on the energy product is for a coercivity as large as that field.", "The anisotropy is for 0 K, and includes the dipolar energy. We haven't tested the orbital moments against measurements.", "An element's sites are numbered as they come in the structure.", "The remaining notes are on the crystal's structure and ground state.", "r²SCAN puts the magnetic metals Cr, Fe and Co too low in energy beside many of their compounds, so one that has been made can seem unstable, most of all where that element is among its competing phases.", "r²SCAN can give a metal moments that are too large, or that the real one lacks, and can choose the wrong order."], "values": {"anisotropy_constant_MJ_per_m3": 0.16, "anisotropy_energy_meV_per_magnetic_atom": 0.012, "easy_axis": "a", "hard_axis": "b", "direction_is_clear_of_the_k_point_error": true, "anisotropy_field_T": 0.17, "magnetic_hardness_parameter": 0.19, "bound_on_the_energy_product_kJ_per_m3": 297, "spin_magnetisation_T": 2.41, "orbital_moments_μB": {"spins along a": {"Fe1": 0.052, "Fe2": 0.047, "Fe3": 0.05, "Fe4": 0.049, "Fe5": 0.049, "Fe6": 0.047, "Fe7": 0.046, "Ni1": 0.069, "Ni2": 0.064}, "spins along c": {"Fe1": 0.048, "Fe2": 0.054, "Fe3": 0.052, "Fe4": 0.05, "Fe5": 0.048, "Fe6": 0.045, "Fe7": 0.048, "Ni1": 0.069, "Ni2": 0.066}}}, "structure": {"cell": {"a": 5.683, "b": 8.089, "c": 8.079}, "sites": [["Fe", "2a", 0, 0, 0], ["Fe", "2a", 0, 0, 0.4977], ["Fe", "2b", 0.5, 0, 0.5], ["Fe", "4c", 0.2506, 0, 0.7492], ["Fe", "4d", 0, 0.2482, 0.7494], ["Fe", "4e", 0.5, 0.2462, 0.2493], ["Fe", "8f", 0.2506, 0.2489, 0.9998], ["Ni", "2b", 0.5, 0, 0.9949], ["Ni", "4c", 0.2468, 0, 0.2507]], "relaxed_in": "r²SCAN", "starting_structure": "a calculated one from the Alexandria database"}, "ground_state": {"method": "r²SCAN", "program": "dft", "energy_above_hull_meV_per_atom": 15, "magnetic_order": "ferromagnetic"}, "notes_on_the_results": {"notes": ["Spin–orbit coupling is added to the collinear state by second variation. In r²SCAN the spin moments within atomic spheres are Fe1 2.87, Fe2 2.92, Fe3 2.92, Fe4 2.85, Fe5 2.91, Fe6 2.88, Fe7 2.81, Ni1 0.97, Ni2 1.03 μB. The magnetic atoms are taken to be those of Fe1, Fe2, Fe3, Fe4, Fe5, Fe6, Fe7, Ni1 and Ni2.", "The easiest direction is a. Spins along c cost 0.0116 meV per magnetic atom more, and along b, the hardest, 0.0171. The barrier between the first two is K = 0.160 MJ/m³, to within about 0.034 from the k-points and how they are summed.", "In meV per magnetic atom, the energy along c less that along a is made of +0.0058 from spin–orbit coupling in second variation with smearing, +0.0049 from removing the smearing and +0.0009 from the dipolar fields between the atoms (without a sample's shape). Half the change in each element's spin–orbit energy is Fe +0.0024, Ni +0.0033. That splits what two elements cause together equally between them, and would add up to the first part if second order were exact. The shares leave out what removing the smearing adds, so they are at best a rough guide to which element causes the anisotropy.", "Orbital moments are means over a site's atoms, projected on orthogonalised (Löwdin) atomic orbitals, in second variation, and positive where parallel to the atom's spin.", "The dipolar part is summed over the spin density of the run without spin–orbit coupling. It leaves out each atom's field on itself, taking an atom to be all the points that lie nearest to it. With touching spheres as the atoms, it would be +0.0008 meV per magnetic atom, in place of +0.0009.", "In its projected form, r²SCAN sees the spin density only along the direction that is being tested, so a tilt of the spins away from that direction has no exchange field. Symmetry lets the spins cant when they lie along some of these directions. The projected form leaves out the energy of that canting, which can exceed the whole anisotropy, and reverse its sign.", "The finest k-mesh has 2,000 points. The directions' energies are summed on it by tetrahedra, which have no smearing but converge more slowly with the k-mesh. The density, the spin and orbital moments and the elements' shares have a Gaussian smearing of 0.1 eV. The PAW data and the cutoff, of 561 eV, are the defaults of the DFT code."]}, "run_times": {"this_property": ["r²SCAN single point (16 atoms, 250 k-points, spin-polarised): 84 s on 8 vCPUs (Intel Xeon).", "NumPy and SciPy, dipolar sum over the spin density: 8 s on 8 vCPUs (Intel Xeon).", "r²SCAN single point with force-theorem magnetic anisotropy, continued from the converged state (16 atoms, 250 k-points, 2,000-point k-mesh for the non-self-consistent bands, spin-polarised): 18 min on 8 vCPUs (Intel Xeon).", "Together these used 2.6 vCPU-hours."]}}